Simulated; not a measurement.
{"formula": "CsCdInTe3", "space_group": "C2/c", "property": "relaxed structure and ground state", "method": {"name": "PBE0", "program": "dft", "in_general": "The crystal is relaxed with density functional theory in a plane-wave PAW code, using PBE0, a hybrid functional with a quarter of exact exchange, with spin. DFT starts from a learned potential's guess (PET-MAD or PET-OMat) where that lies near the starting structure, and from the starting structure too where the guess goes far. A few collinear magnetic orders are tried wherever a moment survives, and the relaxation keeps the starting symmetry unless such an order lowers it. All this is at 0 K, for perfectly ordered crystals, without zero-point energy, spin–orbit coupling, a Hubbard U or long-range dispersion forces. Here r²SCAN relaxes each crystal first and searches its magnetic orders. PBE0 then relaxes it again on a coarser k-mesh, and its energy is corrected to the usual mesh by the change that r²SCAN shows between the two. In HSE06, where we tested it, that leaves an error of about 2 meV per atom in an insulator, and up to 20 in a metal. Where both functionals give a crystal no moments and a gap of over 0.15 eV, and r²SCAN shows that the coarser mesh displaces its structure, that is corrected in the same way.", "caveats": ["PBE0 is meant for wide gaps. In our tests, those that it put under 5 eV were 0.5 eV too wide on average, though ZnO's and AgCl's were a little too narrow.", "Spin–orbit coupling, which is left out, may narrow this gap. In our tests on 257 tellurides, pooled over methods from PBE and r²SCAN to hybrids and G₀W₀, it took 0.2 eV off the gap in the median, and up to 0.6."]}, "structure": {"cell": {"a": 12.729, "b": 12.729, "c": 24.729, "beta": 97.39}, "sites": [["Cs", "8f", 0.0812, 0.3121, 0.0774], ["Cs", "8f", 0.1678, 0.0631, 0.4226], ["Cd", "4e", 0, 0.44, 0.25], ["Cd", "4e", 0, 0.9347, 0.25], ["Cd", "8f", 0.2473, 0.3126, 0.75], ["In", "8f", 0.032, 0.3126, 0.878], ["In", "8f", 0.2182, 0.0625, 0.6226], ["Te", "8f", 0.076, 0.1874, 0.553], ["Te", "8f", 0.0993, 0.0707, 0.1803], ["Te", "8f", 0.116, 0.4462, 0.6796], ["Te", "8f", 0.1341, 0.3041, 0.3197], ["Te", "8f", 0.1513, 0.1789, 0.8205], ["Te", "8f", 0.1743, 0.4377, 0.947]], "relaxed_in": "PBE0", "starting_structure": "a measured one from the Crystallography Open Database", "before_relaxation": {"space_group": "C2/c", "cell": {"a": 12.523, "b": 12.517, "c": 24.441, "beta": 97.38}, "sites": [["Cs", "8f", 0.0813, 0.3122, 0.0762], ["Cs", "8f", 0.1681, 0.0627, 0.4238], ["Cd", "4e", 0, 0.4395, 0.25], ["Cd", "4e", 0, 0.9357, 0.25], ["Cd", "8f", 0.2478, 0.3127, 0.75], ["In", "8f", 0.0321, 0.3124, 0.8782], ["In", "8f", 0.218, 0.0625, 0.6221], ["Te", "8f", 0.0756, 0.1875, 0.552], ["Te", "8f", 0.0979, 0.0718, 0.1795], ["Te", "8f", 0.1172, 0.4477, 0.6793], ["Te", "8f", 0.1331, 0.3033, 0.3205], ["Te", "8f", 0.1525, 0.1774, 0.8206], ["Te", "8f", 0.1746, 0.4374, 0.9479]]}}, "values": {"volume_Å3_per_atom": 41.39, "density_g_per_cm3": 4.97, "formation_energy_eV_per_atom": -0.813, "band_gap_eV": 2.7, "least_direct_gap_eV": 2.7, "magnetic_order": "none"}, "measured": ["Measured at an unlisted temperature: a = 12.523 Å, b = 12.517 Å, c = 24.441 Å and β = 97.38° (Li et al., Chemistry of Materials, 2013; COD 4001777). The relaxed volume is 4.6% larger. In the measured cell, the relaxed fractional coordinates put every atom within 0.03 Å of its measured place."], "notes_on_the_results": {"notes": ["Relaxed CsCdInTe₃: space group C2/c, 48 atoms in the primitive cell, 41.39 Å³ per atom, 4.97 g/cm³", "Neighbours: Cs1 and Cs2 have 8 Te (6 at 3.90 to 3.98 and 2 at 4.54 Å) and 2 Cs at 4.48 to 4.52 Å. Cd1, Cd2 and Cd3 have 4 Te at 2.82 to 2.85 Å [CdTe₄ tetrahedron, angles 105 to 118°]. In1 and In2 have 4 Te at 2.79 to 2.82 Å [InTe₄ tetrahedron, angles 106 to 119°]. Te1 and Te6 have 2 In at 2.82 Å (106° apart) and 4 Cs (2 at 3.90 to 3.92 and 2 at 4.54 Å). Te2, Te3, Te4 and Te5 have 1 In at 2.79 Å, 2 Cd at 2.82 to 2.85 Å and 2 Cs at 3.97 to 3.98 Å.", "Formation energy: −0.813 eV per atom, from bcc Cs (space group Im-3m), hcp Cd (space group P6_3/mmc), tetragonal In (space group I4/mmm) and trigonal Te (space group P3_121).", "Magnetism: no moments.", "r²SCAN had relaxed the crystal to 41.39 Å³ per atom.", "Band gap (PBE0): 2.70 eV, direct, at Γ. Spin–orbit coupling, which is left out, may narrow this gap. In our tests on 257 tellurides, pooled over methods from PBE and r²SCAN to hybrids and G₀W₀, it took 0.2 eV off the gap in the median, and up to 0.6. On this structure r²SCAN's gap is 1.71 eV, and direct. PBE0 is meant for wide gaps. In our tests, those that it put under 5 eV were 0.5 eV too wide on average, though ZnO's and AgCl's were a little too narrow."]}, "run_times": {"this_calculation": ["The learned potential PET-MAD, first guess at the structure, which DFT may not use (48 atoms): 14 s on 4 vCPUs (AMD EPYC).", "r²SCAN single point, 3 runs (48 atoms): from 48 s (24 k-points) to 73 s (9 k-points, spin-polarised) on 16 vCPUs, summing to 3.2 min.", "r²SCAN single point, 2 runs (48 atoms, 4 k-points): 29 s each on 4 vCPUs (AMD EPYC).", "r²SCAN relaxation, 4 runs (48 atoms): from 25 s (4 k-points, 5 steps) to 2.7 min (24 k-points, 6 steps) on 16 vCPUs, summing to 5.9 min.", "PBE0 relaxation (48 atoms, 4 k-points, 6 steps): 4.1 min on 32 vCPUs (Intel Xeon).", "PBE0 single point, 2 runs (48 atoms, 4 k-points): 46 to 56 s each on 32 vCPUs (AMD EPYC).", "r²SCAN single point with band energies, 2 runs (48 atoms, 9 k-points): 57 s (bands at 12 k-points) and 93 s (bands at 26 k-points) on 16 vCPUs (Intel Xeon).", "Together these used 6.3 vCPU-hours."]}}